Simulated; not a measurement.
{"formula": "Eu2Be2SiO7", "space_group": "P-42_1m", "property": "refractive index and optical absorption", "method": {"name": "r²SCAN by independent particles, moved to HSE06's gap, without excitons, local fields, phonons or spin–orbit coupling", "program": "dft", "known_error": "We have no test on magnets, and in our tests on 54 other crystals with direct gaps over 1.2 eV, it missed the refractive index measured below the gap by 3% on average."}, "notes": ["Spin–orbit coupling, which is left out, splits a partly filled f shell, and may change the gap and this spectrum markedly.", "The onsets share the error of HSE06's gap. We have no test on trivalent europium, whose empty 4f level may set the gap, and in our tests on three chalcogenides of divalent europium, whose gaps start from 4f levels, HSE06 was 1 to 1.5 eV narrower than the measured gap.", "The remaining notes are on the crystal's structure and ground state.", "r²SCAN puts Eu's filled 4f levels too high, which narrows the gap of a compound of divalent Eu or closes it, and its volume can be 5% too small. It also binds trivalent Eu too weakly, by about 0.6 eV for each Eu atom beyond its usual error, in our test against measurement.", "Beside the open 4f shell of trivalent Ce, Eu or Yb, the gap in r²SCAN usually opens at the 4f levels, and was 4 to 8 times too narrow in our tests on five oxides.", "r²SCAN can choose the wrong magnetic order, or give one to a crystal that really has none."], "caution": "Some of these results are doubtful; see the notes after them.", "structure": {"cell": {"a": 7.378, "c": 4.833}, "sites": [["Eu", "4e", 0.1604, 0.6604, 0.4941], ["Be", "4e", 0.3639, 0.8639, 0.0396], ["Si", "2a", 0, 0, 0], ["O", "2c", 0, 0.5, 0.8267], ["O", "4e", 0.3587, 0.8587, 0.711], ["O", "8f", 0.0802, 0.1631, 0.8073]], "relaxed_in": "r²SCAN", "starting_structure": "a calculated one from the Alexandria database"}, "values": {"refractive_index_at_long_wavelengths": 1.85, "electronic_permittivity": 3.43, "refractive_index_at_589_nm": 1.9, "refractive_index_at_589_nm_by_polarisation": {"across c": 1.94, "along c": 1.82}, "birefringence_at_long_wavelengths": 0.095, "birefringence_at_589_nm": 0.127, "abbe_number": 18, "onset_of_direct_absorption_at_1_per_μm_eV": 3.43, "onset_above_band_gap_eV": 0.11, "onset_of_direct_absorption_at_10_per_μm_eV": 3.57, "direct_absorption_at_589_nm_per_μm": 0, "efficiency_of_an_ideal_solar_cell_0.5_μm_thick_by_direct_absorption_percent": 1.5}, "ground_state": {"method": "r²SCAN", "program": "dft", "energy_above_hull_meV_per_atom": 0, "magnetic_order": "ferromagnetic", "kind_of_order_is_decided_in_this_method": false}, "notes_on_the_results": {"notes": ["Every transition is moved up by 3.04 eV, which makes the least direct gap 3.39 eV, as in HSE06. The band gap in HSE06 is 3.31 eV, and without phonons nothing is absorbed between the two.", "The transition across r²SCAN's least direct gap, at Z, is forbidden or nearly so: its Kane energy 2|p|²/m is under 0.01 eV. No transition at that point up to 3.0 eV higher has a mean Kane energy of 1 eV.", "Some polarisation reaches 1 per μm at 3.42 eV, and at 3.54 eV all of them do, a spread of 0.12 eV. By axis, it is first reached at 3.42 eV across c and 3.54 eV along c.", "Up to 10 eV, the mean ε₂, smoothed by 0.1 eV, has peaks of 2.7 at 3.7 eV, 1.3 at 4.7 eV, 0.16 at 6.8 eV and 1.8 at 9.4 eV.", "The shift exceeds the gap that it corrects, so the strength of the absorption near the edge is uncertain. Where that absorption is strong, the index is uncertain too, even at long wavelengths. In a magnet one shift for all transitions is crude, and those within an ion's own shell, which colour many such crystals, are missing. r²SCAN misplaces the f levels of Eu, so the transitions from or to them are unreliable.", "The remaining notes are on the crystal's structure and ground state.", "Its Eu has a moment of about 6 μB, which marks it as trivalent, or nearly so. The real trivalent ion has no moment in its ground state, since its orbital moment, which is left out here, cancels its spin. r²SCAN also puts its one empty majority-spin 4f level at or just above the Fermi level, which closes any real gap or makes it far too narrow.", "The magnetic order is undecided, since the lowest states are too close to rank with confidence.", "The gap depends on the order: in r²SCAN and on the same k-points, another state, with a net moment of 6.0 μB per formula unit, has a gap that is 0.30 eV wider."]}, "run_times": {"this_property": ["HSE06 single point with band energies (24 atoms, 45 k-points, bands at 6 k-points, spin-polarised): 1.8 min on 16 vCPUs (Intel Xeon).", "r²SCAN single point with independent-particle optics (24 atoms, 144 k-points, 36-point k-mesh for the optics, 206 bands, k·p interpolation between the k-points, spin-polarised): 2.0 min on 16 vCPUs (Intel Xeon).", "r²SCAN single point with independent-particle optics (24 atoms, 144 k-points, 1 k-point for the optics, 76 empty bands, spin-polarised): 99 s on 16 vCPUs (Intel Xeon).", "Together these used 88 vCPU-minutes."]}}